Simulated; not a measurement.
{"formula": "Li3B7O12", "space_group": "P-1", "property": "electronic permittivity and Born charges", "method": {"name": "HSE06 perturbation theory, with the ions held, on the structure from r²SCAN", "program": "dft", "known_error": "In our tests of HSE06 on 19 crystals without moments, the electronic permittivity was typically 2% from the measured one, and at worst 35% too low."}, "notes": ["The indices and the reflectance, at normal incidence, hold well below the gap and above the vibrations, and the polarisability is by Clausius and Mossotti's relation. A single permittivity is a mean over directions, and the single index and the reflectance follow from the mean electronic permittivity. The principal indices are listed lowest first, and the birefringence is their spread.", "Tensors have x along a and y in the plane of a and b, and a Born tensor is that of the atom at its site's listed position, with a row for each direction of the field. An element's sites are numbered in the structure's order.", "The structure's stability wasn't tested in HSE06.", "The remaining notes are on the crystal's structure and ground state.", "The gap in r²SCAN is typically 20 to 30% too narrow, by our tests."], "structure": {"cell": {"a": 6.493, "b": 7.842, "c": 8.524, "alpha": 91.91, "beta": 104.94, "gamma": 99.42}, "sites": [["Li", "2i", 0.0151, 0.3061, 0.1857], ["Li", "2i", 0.2178, 0.8005, 0.5303], ["Li", "2i", 0.4862, 0.9238, 0.1929], ["B", "2i", 0.0435, 0.7096, 0.1865], ["B", "2i", 0.0935, 0.0363, 0.7021], ["B", "2i", 0.2145, 0.1367, 0.9944], ["B", "2i", 0.2494, 0.1322, 0.4632], ["B", "2i", 0.2668, 0.504, 0.7728], ["B", "2i", 0.3859, 0.5735, 0.2119], ["B", "2i", 0.4418, 0.275, 0.2761], ["O", "2i", 0.0357, 0.8293, 0.3176], ["O", "2i", 0.0507, 0.1365, 0.3545], ["O", "2i", 0.0593, 0.2381, 0.9742], ["O", "2i", 0.0646, 0.4677, 0.7925], ["O", "2i", 0.2253, 0.0282, 0.8686], ["O", "2i", 0.2616, 0.0563, 0.6074], ["O", "2i", 0.2716, 0.7048, 0.1901], ["O", "2i", 0.3165, 0.4146, 0.2564], ["O", "2i", 0.3277, 0.6586, 0.7129], ["O", "2i", 0.3603, 0.1361, 0.1424], ["O", "2i", 0.4093, 0.3899, 0.8143], ["O", "2i", 0.4399, 0.1987, 0.4303]], "relaxed_in": "r²SCAN", "starting_structure": "a measured one from the Crystallography Open Database"}, "values": {"electronic_permittivity": 2.4, "refractive_index": 1.55, "principal_refractive_indices": [1.523, 1.555, 1.574], "birefringence": 0.051, "reflectance_below_the_gap": 0.047, "electronic_polarisability_Å3_per_formula_unit": 15.7, "electronic_permittivity_tensor": [[2.47, 0.01, 0], [0.01, 2.4, -0.04], [0, -0.04, 2.34]], "born_charges_e": [{"site": "Li1", "mean": 1.09, "tensor": [[1.14, -0.1, -0.07], [-0.02, 1.13, -0.04], [-0.06, -0.02, 0.98]]}, {"site": "Li2", "mean": 1.11, "tensor": [[1.19, -0.15, 0.1], [-0.14, 1.04, -0.05], [0.09, -0.1, 1.1]]}, {"site": "Li3", "mean": 1.12, "tensor": [[1.21, -0.05, 0.05], [-0.08, 1.17, -0.04], [0.09, -0.08, 0.99]]}, {"site": "B1", "mean": 2.51, "tensor": [[2.8, 0.09, 0.02], [-0.46, 2.54, 0], [0.04, 0.05, 2.18]]}, {"site": "B2", "mean": 2.37, "tensor": [[2.31, 0.19, -0.09], [0.13, 2.26, 0.27], [-0.23, 0.22, 2.56]]}, {"site": "B3", "mean": 2.06, "tensor": [[1.74, -0.56, 0.28], [-0.58, 1.6, 0.39], [0.39, 0.25, 2.85]]}, {"site": "B4", "mean": 2.11, "tensor": [[2.45, 0.65, 0.02], [0.83, 1.42, -0.4], [-0.05, -0.75, 2.48]]}, {"site": "B5", "mean": 2.02, "tensor": [[2.82, 0.11, -0.13], [0.4, 2.31, -0.61], [-0.16, -0.45, 0.93]]}, {"site": "B6", "mean": 2.13, "tensor": [[2.83, -0.42, -0.05], [-0.22, 2.64, -0.37], [-0.04, -0.23, 0.91]]}, {"site": "B7", "mean": 2.43, "tensor": [[2.18, 0.38, -0.14], [0.2, 2.6, -0.2], [-0.03, 0.04, 2.5]]}, {"site": "O1", "mean": -1.62, "tensor": [[-1.46, 0.46, 0.09], [0.56, -1.82, -0.45], [0.17, -0.41, -1.56]]}, {"site": "O2", "mean": -1.59, "tensor": [[-1.72, -0.38, -0.43], [-0.43, -1.54, -0.18], [-0.4, -0.09, -1.52]]}, {"site": "O3", "mean": -1.52, "tensor": [[-1.53, 0.46, -0.29], [0.54, -1.32, 0.3], [-0.31, 0.27, -1.71]]}, {"site": "O4", "mean": -1.6, "tensor": [[-2.18, -0.51, 0.18], [-0.57, -1.8, 0.17], [0.17, 0.09, -0.81]]}, {"site": "O5", "mean": -1.56, "tensor": [[-1.16, 0.13, 0.02], [0.2, -1.19, -0.39], [0.01, -0.34, -2.32]]}, {"site": "O6", "mean": -1.65, "tensor": [[-1.59, -0.27, 0.48], [-0.22, -1.21, 0.3], [0.48, 0.56, -2.14]]}, {"site": "O7", "mean": -1.64, "tensor": [[-2.47, 0.61, -0.11], [0.66, -1.62, 0.09], [-0.11, 0.07, -0.82]]}, {"site": "O8", "mean": -1.52, "tensor": [[-1.36, 0.13, 0], [0.12, -2.32, 0.36], [-0.05, 0.23, -0.87]]}, {"site": "O9", "mean": -1.56, "tensor": [[-1.81, -0.52, 0.09], [-0.5, -1.91, 0.48], [-0.01, 0.32, -0.97]]}, {"site": "O10", "mean": -1.62, "tensor": [[-1.1, 0.04, -0.41], [0.06, -1.37, -0.36], [-0.45, -0.3, -2.4]]}, {"site": "O11", "mean": -1.46, "tensor": [[-2.4, 0.25, 0.02], [0.17, -1.3, 0.23], [0.01, 0.14, -0.67]]}, {"site": "O12", "mean": -1.62, "tensor": [[-1.88, -0.54, 0.35], [-0.64, -1.31, 0.51], [0.44, 0.51, -1.67]]}]}, "ground_state": {"method": "r²SCAN", "program": "dft", "energy_above_hull_meV_per_atom": 0, "magnetic_order": "none"}, "run_times": {"this_property": ["HSE06 single point (44 atoms, 8 k-points): 23 s on 16 vCPUs (Intel Xeon).", "HSE06 DFPT permittivity and Born charges with their ground state (44 atoms, 8 k-points, further k-points of its own for the field's response): 3.4 min on 16 vCPUs (Intel Xeon).", "Together these used 61 vCPU-minutes."]}}